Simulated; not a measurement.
{"formula": "MgHf2N3", "space_group": "Pnma", "property": "Bader charges", "method": {"name": "r²SCAN, with Bader's analysis of the density", "program": "our DFT code", "known_error": "In our tests on over 100 crystals, our DFT code's and VASP's mean charges of an element differed by 0.01 e in the median, and by about 0.3 e at most, in perchlorates, where our DFT code's match a calculation with all the electrons."}, "notes": ["Sites are numbered by element in the order of the structure's list, and are given only where an element's atoms differ by 0.05 e or more.", "A Bader charge is not an oxidation state: in a salt it's usually smaller, and in an alloy it also counts how the atoms share the space.", "Our own script averages the atoms' charges, and gives any maximum of the density on a bond between two like atoms of a non-metal or metalloid to those atoms.", "Electrons between the atoms, as in an electride, count as an atom's unless the density has a maximum there.", "The values leave out spin–orbit coupling."], "values": {"mean_charges_e": {"Mg": 1.72, "Hf": 2.2, "N": -2.04}, "charges_of_unlike_sites_e": {"N1": -2.08, "N2": -2.01, "N3": -2.04}, "mean_basin_volumes_Å3": {"Mg": 4.7, "Hf": 10.7, "N": 13.7}}, "structure": {"cell": {"a": 6.336, "b": 4.472, "c": 9.488}, "sites": [["Mg", "4c", 0.1205, 0.25, 0.0809], ["Hf", "4c", 0.123, 0.25, 0.7535], ["Hf", "4c", 0.1285, 0.25, 0.4169], ["N", "4c", 0.37, 0.25, 0.5863], ["N", "4c", 0.3738, 0.25, 0.9175], ["N", "4c", 0.3778, 0.25, 0.2504]], "relaxed_in": "r²SCAN", "starting_structure": "a calculated one from the Alexandria database"}, "ground_state": {"method": "r²SCAN", "program": "our DFT code", "energy_above_hull_meV_per_atom": 5, "magnetic_order": "none"}, "run_times": {"this_property": ["Our DFT code, r²SCAN single point with Bader charges (24 atoms, 336 k-points): 30 s on 16 vCPUs (AMD EPYC)."]}}